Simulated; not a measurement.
{"fragment": "C2H5", "formula": "C2H5", "face": "TiSi(210)", "about": "Part of a network of reactions for the thermal atomic layer deposition of TiSi on itself. The slab was cut from the crystal at rev-vdW-DF2's lattice (a = 6.520, b = 3.632, c = 4.994 Å), and is 8.2 Å thick, with its lowest 56% of atoms held and Si outermost. In rev-vdW-DF2 it had the lowest surface energy of 38 endings of 9 low-index faces that aren't polar, each in its smallest cell, at chemical potentials midway between those of the film's equilibria with its two neighbouring solids. In rev-vdW-DF2's tests of this slab with Cl, CO and an adatom, a finer k-mesh than the energies' moved an energy of adsorption by up to 0.005 eV (0.3%), a wider cell (where the site was the same) by 0.006 eV (0.4%), and more held layers by 0.03 eV (1.6%), where the percentages are of those energies' mean size.", "method": "Plane-wave PAW DFT. rev-vdW-DF2 made the structures and vibrations, from starts that learned potentials proposed, and r²SCAN+rVV10, optB88-vdW and RPBE are single points on those structures. optB88-vdW is close kin to rev-vdW-DF2, so their agreement shows little, and RPBE has no dispersion, so it binds large fragments too weakly. A star marks what is adsorbed. Each fragment is alone in its cell on a clean face, where a film that grows is crowded and rough. Energies are electronic, with no zero-point energy unless they say so. The slab is Ti32Si32, with its lowest 36 atoms held, in a cell of 0.97 nm² by 25 Å, with a dipole correction. Its k-mesh is 2×2 shifted for structures and 3×3 shifted for energies, which are extrapolated from a Gaussian smearing of 0.2 eV. Each energy had a search for lower electronic states. rev-vdW-DF2's also tested for a magnet, and the other methods have spin only where it found one. Free molecules and solids were relaxed in rev-vdW-DF2 too, in cells and meshes of their own, and each method has one cutoff for them and the slab. Atoms count as bonded within 1.22 times the sum of their covalent radii plus 0.1 Å, and hollows of different stacking aren't told apart. Wavenumbers are with the slab held still, so by the reduced mass the stretch of a bond to one of its atoms is too low, by up to about half where that atom is much the lighter.", "search": "The learned potential PET-MAD relaxed 40 starts, which were made by docking it at random sites. It then tried 16 changes to the lowest. Another learned potential relaxed 96 more starts. DFT relaxed 5 of the proposed structures.", "known_errors": ["Against 9 binding energies of H, O and small molecules on Ru, Rh and Ir, derived from measurements, the mean absolute error was 0.33 eV (29% of the mean size) in rev-vdW-DF2, 0.49 (43%) in r²SCAN+rVV10, 0.33 (29%) in optB88-vdW and 0.29 (25%) in RPBE. In rev-vdW-DF2, all of them were too strong. RPBE's error is mostly that of NH₃ and two alkanes, which it binds too weakly or not at all. In rev-vdW-DF2, 7 differences between them of over 0.2 eV (0.61 on average) were 25% off, and 100% had the right sign. So rev-vdW-DF2 missed our pass mark (0.2 eV and 25%, with differences under 50% off and 85% right in sign). Trends between faces are barely tested. No measured case had a halogen, a precursor or a large ligand, or was on Mo or a compound.", "A random 75 early fragments were searched again, about three times as hard and from another seed. In rev-vdW-DF2 that found a state over 0.1 eV lower (3% of a mean formation energy) in 6 of them, by at most 0.8 eV. The larger ones among them had had about 50 to 65 starts on PET-MAD, where later ones have 112."], "formation_energy_eV": {"reaction": "2 CH4(g) → C2H5* + 1.5 H2(g)", "rev-vdW-DF2": 1.05, "r²SCAN+rVV10": 1.17, "optB88-vdW": 1.04, "RPBE": 1.75, "range": "0.71 eV, 57% of their mean size (0.13 eV without RPBE)", "signs": "agree"}, "in_rev-vdW-DF2": {"bonded": "C to 1 Si and 1 Ti; H to 1 Ti", "bonds_to_the_slab_Å": {"C1–Si(s)": [1.99], "C1–Ti(s)": [2.59], "H2–Ti(s)": [2.06]}, "own_bonds_Å": {"C1–H2": 1.13, "C1–H3": 1.1, "C1–C4": 1.53, "C4–H5": 1.1, "C4–H6": 1.1, "C4–H7": 1.1}, "bader_charge_e": -0.63, "bader_charges_e": {"C1": -0.6, "H2": -0.08, "H3": 0.03, "C4": 0.03, "H5": 0.0, "H6": -0.01, "H7": 0.0}, "work_function_eV": {"clean": 4.59, "with_it": 4.15}, "d_band_centre_of_the_bonded_atoms_when_clean_eV": 0.99, "largest_move_of_a_slab_atom_Å": 0.1, "wavenumbers_cm-1": "65 89 177 222 241 446 612 920 975 993 1183 1238 1360 1396 1428 1441 2611 2917 2959 2978 3002", "poses_and_their_eV_above_it_on_the_structures_mesh": [["C to 1 Si and 1 Ti; H to 1 Ti", 0.0], ["C to 1 Si and 2 Ti; H to 1 Ti (×2); C to 1 Ti", 0.01], ["C to 1 Si; C to 1 Ti", 0.14]], "structure_Å": "C1 0.00 0.00 1.72; H2 0.71 0.88 1.63; H3 0.62 -0.75 2.23; C4 -1.16 0.47 2.60; H5 -1.81 -0.38 2.88; H6 -1.79 1.21 2.09; H7 -0.79 0.93 3.53; Ti(s) 0.92 1.18 -0.40; Si(s) -0.67 -0.90 0.08"}, "run_times": ["a search for a fragment's poses with the learned potential PET-MAD (71 atoms): 100 s on 16 vCPUs (AMD EPYC).", "relaxations with a learned potential, and not DFT (71 atoms): 13 s on one shared H100.", "rev-vdW-DF2 relaxation of a slab, 6 runs (64 to 71 atoms): 35 to 284 s each on 16 vCPUs (AMD EPYC, Intel Xeon).", "rev-vdW-DF2 single point on a slab, with a search for lower electronic states, 3 runs (64 to 71 atoms): 60 to 227 s each on 16 vCPUs (AMD EPYC, Intel Xeon).", "r²SCAN+rVV10 single point on a slab, with a search for lower electronic states, 2 runs (64 to 71 atoms): 75 to 346 s each on 16 vCPUs (AMD EPYC, Intel Xeon).", "optB88-vdW single point on a slab, with a search for lower electronic states, 2 runs (64 to 71 atoms): 30 to 72 s each on 16 vCPUs (AMD EPYC, Intel Xeon).", "RPBE single point on a slab, with a search for lower electronic states, 2 runs (64 to 71 atoms): 21 to 32 s each on 16 vCPUs (AMD EPYC, Intel Xeon).", "rev-vdW-DF2 force constants of an adsorbate by finite differences in the DFT code, 2 runs (71 atoms): 537 to 621 s each on 16 vCPUs (Intel Xeon)."]}